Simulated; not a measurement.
{"formula": "Ba2SiO4", "space_group": "Pnma", "property": "surface energy and band edges", "of": {"face": "(0 0 1)", "termination": "Ba, with 2 O at 0.46 Å beneath it as cut"}, "method": {"name": "r²SCAN on a slab, with HSE06 for the band edges that are marked so", "program": "dft", "known_error": "In our tests on ten faces, ionisation energies were on average 0.4 eV off in HSE06 and 0.8 in r²SCAN, and up to 1.1 and 1.7 too low (MgO), and seven faces' affinities 0.3 and 0.4 eV off on average, and up to 0.9 and 1.2; the surface energy is untested."}, "notes": ["The band edges are the crystal's own, and leave out the face's states in the gap.", "The cut breaks 22.9 Ba–O (2.70 to 3.23 Å) bonds per nm², for the two new faces together.", "The slab is bare and stoichiometric. A learned potential (PET-OMat) chose its cut and starting positions, from which r²SCAN relaxed it, with its middle held. A reconstruction may have been missed.", "The remaining notes are on the crystal's structure and ground state.", "The gap in r²SCAN is typically 20 to 30% too narrow, by our tests."], "values": {"surface_energy_J_per_m2": 0.66, "ionisation_energy_eV": 4.32, "electron_affinity_eV": -1.08, "ionisation_energy_hse06_eV": 5.04, "electron_affinity_hse06_eV": -1.38, "filled_surface_states_above_valence_top_eV": 0.26, "tensile_surface_stress_averaged_over_directions_N_per_m": 0.7, "outer_atoms_move_out_from_slab_middle_A": {"Ba": -0.12}}, "structure": {"cell": {"a": 7.521, "b": 5.802, "c": 10.257}, "sites": [["Ba", "4c", 0.0086, 0.25, 0.1943], ["Ba", "4c", 0.339, 0.25, 0.9155], ["Si", "4c", 0.272, 0.25, 0.5794], ["O", "4c", 0.1941, 0.25, 0.4291], ["O", "4c", 0.4885, 0.25, 0.584], ["O", "8d", 0.1928, 0.0189, 0.6498]], "relaxed_in": "r²SCAN", "starting_structure": "a guess, made by putting other elements into another crystal's structure, and relaxing or resizing it with learned potentials", "slab": {"atoms": 56, "thickness_A": 20.5, "surface_cell": {"a": 5.8, "b": 7.52, "gamma": 90.0}}}, "ground_state": {"method": "r²SCAN", "program": "dft", "energy_above_hull_meV_per_atom": 0, "magnetic_order": "none"}, "notes_on_the_results": {"notes": ["The slab's lowest empty level lies 1.4 eV below the crystal's conduction band. It isn't counted as a state of the face, since it is bound by under 0.7 eV, if at all, and so probably spreads into the vacuum.", "The remaining notes are on the crystal's structure and ground state.", "The crystal's relaxation began in space group P2_1/c with 28 atoms in the primitive cell, and ended within 0.03 Å of the higher symmetry of space group Pnma."]}, "run_times": {"this_property": ["The learned potential PET-OMat, first guess at the structure, which DFT may not use (28 atoms): 15 s on 4 vCPUs (AMD EPYC).", "The learned potential PET-OMat, screening and relaxations of candidate slabs, 3 runs (at most 128 atoms): from 2.2 min (1 face) to 9.2 min (13 faces) on 16 vCPUs (Intel Xeon), summing to 16 min.", "r²SCAN relaxation in a fixed cell, 6 runs (cell with vacuum): from 19 s (28 atoms, 9 k-points, 6 steps) to 49 s (84 atoms, 6 k-points, 6 steps) on 16 vCPUs (AMD EPYC), summing to 3.6 min.", "r²SCAN single point, 5 runs (28 atoms): from 24 s (36 k-points) to 42 s (12 k-points, cell with vacuum) on 4 vCPUs (AMD EPYC), summing to 2.5 min.", "r²SCAN single point, 7 runs (cell with vacuum): from 12 s (56 atoms, 3 k-points) to 48 s (84 atoms, 8 k-points) on 16 vCPUs (AMD EPYC), summing to 3.4 min.", "r²SCAN single point with band energies, 3 runs (bands at 22 k-points, cell with vacuum): from 76 s (56 atoms, 12 k-points) to 2.1 min (84 atoms, 8 k-points) on 16 vCPUs (AMD EPYC), summing to 5.3 min.", "r²SCAN single point with band energies (28 atoms, 18 k-points, bands at 1 k-point): 13 s on 4 vCPUs (AMD EPYC).", "HSE06 single point with band energies (28 atoms, 18 k-points, bands at 1 k-point): 21 s on 16 vCPUs (AMD EPYC).", "HSE06 single point, 3 runs (cell with vacuum): from 32 s (28 atoms, 6 k-points) to 1.7 min (56 atoms, 6 k-points) on 16 vCPUs (AMD EPYC), summing to 3.4 min.", "Together these used 8.7 vCPU-hours.", "These runs were for 3 cuts of its faces together."]}}